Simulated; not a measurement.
{"formula": "SrPt2Si", "space_group": "P6_222", "property": "relaxed structure and formation energy", "method": {"name": "r²SCAN", "program": "our DFT code", "known_error": "On alloys and other crystals with few anions or none in our tests, it missed measured formation enthalpies by 0.05 eV per atom and volumes by 1.5% on average. Its competing phases and elements may have used any of our builds. Put on one zero, their energies agreed within 0.13 meV per atom in nine of ten, but about one magnetic run in fifty ended in another state."}, "notes": ["A learned potential took the relaxation's first steps, and DFT finished it. No distortion of lower symmetry was looked for, except any that an order of spins or orbitals brings, so the crystal may be unstable against one.", "The values with spin–orbit coupling rest on a further run, with no atom moved. All the others leave it out. In our tests on six compounds, our DFT code and VASP differed by 0.01 eV per atom on average in the coupling's effect on the formation energy.", "The hull is built from a list of measured and predicted phases of these elements, in the same method. Most of those were relaxed by a learned potential and then loosely by DFT, which in a few left the potential's cell as it was.", "In our tests the cohesive energies of 22 transition metals missed by 0.4 eV per atom on average, and a compound carries its elements' errors in proportion.", "The states at the Fermi level are averaged over about 0.1 eV.", "The formation energy is relative to fcc Sr (ferromagnetic in r²SCAN, unlike the real metal; the moments lower that metal by about 8 meV per Sr atom), fcc Pt and diamond Si."], "values": {"formation_energy_eV_per_atom": -1.056, "energy_above_hull_meV_per_atom": 0, "cohesive_energy_eV_per_atom": 5.51, "band_gap_eV": 0.0, "states_at_fermi_level_per_eV_per_atom": 0.35, "unenhanced_sommerfeld_coefficient_mJ_per_K2_per_mol_of_atoms": 0.83, "density_g_per_cm3": 10.36, "volume_Å3_per_atom": 20.27, "magnetic_order": "none", "formation_energy_with_spin_orbit_eV_per_atom": -1.026, "band_gap_with_spin_orbit_eV": 0.0, "states_at_fermi_level_with_spin_orbit_per_eV_per_atom": 0.35, "dimensions_of_bonding": 3, "is_polar": false, "nearest_neighbours_Å": {"Pt–Si": 2.35, "Sr–Pt": 3.17}, "neighbours": {"Sr": "8 Pt (4 at 3.17 and 4 at 3.38 Å), 6 Si (4 at 3.32 and 2 at 3.70 Å) and 4 Sr at 3.95 Å [2 more Pt at 3.94 Å]", "Pt": "2 Si at 2.35 Å (114° apart), 3 Pt (1 at 2.79 and 2 at 2.84 Å) and 4 Sr (2 at 3.17 and 2 at 3.38 Å)", "Si": "4 Pt at 2.35 Å and 4 Sr at 3.32 Å [2 more Sr at 3.70 Å]"}, "shortest_distances_of_other_pairs_Å": {"Si–Si": 3.95}, "lowest_mixture_of_other_formulas": [{"formula": "Sr3Pt7Si2", "space_group": "R-3m", "share_of_atoms": 0.6, "formation_energy_eV_per_atom": -0.987, "structure_is_by_analogy": true}, {"formula": "SrPt2Si2", "space_group": "C2/c", "share_of_atoms": 0.25, "formation_energy_eV_per_atom": -1.004, "structure_is_from": "our own calculations"}, {"formula": "SrPtSi", "space_group": "P2_13", "share_of_atoms": 0.15, "formation_energy_eV_per_atom": -1.095, "structure_is_from": "the Materials Project"}], "energy_above_that_mixture_meV_per_atom": -49}, "structure": {"cell": {"a": 6.158, "c": 7.405}, "sites": [["Sr", "3c", 0.5, 0, 0], ["Pt", "6i", 0.1308, 0.2616, 0], ["Si", "3d", 0.5, 0, 0.5]], "relaxed_in": "r²SCAN", "before_relaxation": {"source": "a calculated one, made by putting other elements into a structure from the Materials Project or the Crystallography Open Database and relaxing it with the learned potential PET-OMat", "space_group": "P6_222", "cell": {"a": 6.268, "c": 7.279}, "sites": [["Sr", "3c", 0.5, 0, 0], ["Pt", "6i", 0.1297, 0.2594, 0], ["Si", "3d", 0.5, 0, 0.5]]}}, "notes_on_the_results": {"notes": ["Another structure of this formula, one from our own calculations in space group Cmcm, lies 11 meV per atom above the crystal.", "No lower state came from starting with parallel spins."]}, "run_times": {"relaxation_and_ground_state": ["The learned potential PET-MAD, first guess at the structure, which DFT may not use (12 atoms): 16 s on 4 vCPUs (AMD EPYC).", "Our DFT code, r²SCAN single point, 5 runs (12 atoms): from 11 s (180 k-points, light settings) to 22 s (448 k-points) on 4 vCPUs (AMD EPYC), summing to 89 s.", "Our DFT code, r²SCAN relaxation (12 atoms, 180 k-points, 6 steps): 11 s on 16 vCPUs (AMD EPYC).", "Our DFT code, r²SCAN single point with band energies (12 atoms, 294 k-points, bands at 104 k-points): 18 s on 16 vCPUs (AMD EPYC).", "Our DFT code, r²SCAN single point with density of states (12 atoms, 100 k-points, 800-point k-mesh for the density of states): 29 s on 4 vCPUs (AMD EPYC).", "Our DFT code, r²SCAN+SOC single point with density of states (12 atoms, 100 k-points, 800-point k-mesh for the density of states): 22 s on 16 vCPUs (AMD EPYC).", "Together these used 23 vCPU-minutes."]}}